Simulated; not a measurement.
{"formula": "Lu4Ni13C4", "space_group": "Cmmm", "property": "relaxed structure and formation energy", "method": {"name": "r²SCAN", "program": "dft", "known_error": "On alloys and other crystals with few anions or none in our tests, it missed measured formation enthalpies by 0.05 eV per atom and volumes by 1.5% on average. Its competing phases and elements may have used any of our builds. Put on one zero, their energies agreed within 0.13 meV per atom in nine of ten, but about one magnetic run in fifty ended in another state."}, "notes": ["A learned potential took the relaxation's first steps, and DFT finished it. No distortion of lower symmetry was looked for, except any that an order of spins or orbitals brings, so the crystal may be unstable against one.", "The hull is built from a list of measured and predicted phases of these elements, in the same method. Most of those were relaxed by a learned potential and then loosely by DFT, which in a few left the potential's cell as it was.", "In our tests the cohesive energies of 22 transition metals missed by 0.4 eV per atom on average, and a compound carries its elements' errors in proportion.", "The states at the Fermi level are averaged over about 0.1 eV.", "A label such as Lu1 counts that element's sites, in the structure's order.", "The formation energy is relative to hcp Lu (ferromagnetic in r²SCAN, unlike the real metal; the moments lower that metal by about 25 meV per Lu atom), ferromagnetic fcc Ni and graphite.", "Our list of phases has no other structure of this formula, so none was compared."], "structure": {"cell": {"a": 11.557, "b": 11.822, "c": 3.788}, "sites": [["Lu", "4g", 0.1517, 0, 0], ["Lu", "4i", 0, 0.313, 0], ["Ni", "2c", 0.5, 0, 0.5], ["Ni", "4e", 0.25, 0.25, 0], ["Ni", "4g", 0.3765, 0, 0], ["Ni", "8q", 0.1071, 0.1777, 0.5], ["Ni", "8q", 0.1829, 0.3921, 0.5], ["C", "4f", 0.25, 0.25, 0.5], ["C", "4j", 0, 0.0574, 0.5]], "relaxed_in": "r²SCAN", "before_relaxation": {"source": "a calculated one from the Materials Project", "space_group": "Cmmm", "cell": {"a": 11.536, "b": 11.819, "c": 3.78}, "sites": [["Lu", "4g", 0.1522, 0, 0], ["Lu", "4i", 0, 0.3138, 0], ["Ni", "2c", 0.5, 0, 0.5], ["Ni", "4e", 0.25, 0.25, 0], ["Ni", "4g", 0.3766, 0, 0], ["Ni", "8q", 0.1069, 0.1778, 0.5], ["Ni", "8q", 0.1831, 0.3925, 0.5], ["C", "4f", 0.25, 0.25, 0.5], ["C", "4j", 0, 0.0574, 0.5]]}}, "values": {"formation_energy_eV_per_atom": -0.343, "energy_above_hull_meV_per_atom": 0, "cohesive_energy_eV_per_atom": 5.5, "band_gap_eV": 0.0, "states_at_fermi_level_per_eV_per_atom": 0.47, "unenhanced_sommerfeld_coefficient_mJ_per_K2_per_mol_of_atoms": 1.1, "density_g_per_cm3": 9.69, "volume_Å3_per_atom": 12.32, "magnetic_order": "none", "list_of_orders": [{"order": "spins opposed in all of the Ni5–Ni5 pairs at 3.70 Å (0.2 μB on Ni)", "energy_meV_per_magnetic_atom": -0.8}, {"order": "no moments", "energy_meV_per_magnetic_atom": 0}], "dimensions_of_bonding": 3, "is_polar": false, "nearest_neighbours_Å": {"C–C": 1.36, "Ni–C": 1.85, "Ni–Ni": 2.37, "Lu–Ni": 2.6}, "neighbours": {"Lu1": "11 Ni at 2.60 to 3.17 Å, 4 C at 2.67 Å and 1 Lu at 3.51 Å", "Lu2": "14 Ni at 2.63 to 2.99 Å", "Ni1": "8 Ni (4 at 2.37 and 4 at 2.47 Å) and 4 Lu at 2.91 Å [distorted icosahedron]", "Ni2": "2 C at 1.89 Å (180° apart), 8 Ni at 2.65 Å and 4 Lu (2 at 2.98 and 2 at 3.17 Å)", "Ni3": "7 Ni (2 at 2.37, 4 at 2.38 and 1 at 2.85 Å) and 3 Lu (1 at 2.60 and 2 at 2.63 Å)", "Ni4": "2 C at 1.86 and 1.89 Å (158° apart), 5 Ni at 2.48 to 2.68 Å and 4 Lu (2 at 2.77 and 2 at 2.88 Å)", "Ni5": "1 C at 1.85 Å, 8 Ni at 2.38 to 2.68 Å and 4 Lu (2 at 2.98 and 2 at 2.99 Å)", "C1": "6 Ni (2 at 1.85, 2 at 1.86 and 2 at 1.89 Å) [CNi₆ octahedron]", "C2": "1 C at 1.36 Å, 2 Ni at 1.89 Å and 4 Lu at 2.67 Å"}, "lowest_mixture_of_other_formulas": [{"formula": "Lu2Ni5C3", "space_group": "P4/mbm", "share_of_atoms": 0.476, "formation_energy_eV_per_atom": -0.346, "structure_is_by_analogy": true}, {"formula": "LuNi5", "space_group": "P6/mmm", "share_of_atoms": 0.429, "formation_energy_eV_per_atom": -0.301, "structure_is_from": "the Materials Project"}, {"formula": "LuNiC2", "space_group": "Amm2", "share_of_atoms": 0.095, "formation_energy_eV_per_atom": -0.414, "structure_is_from": "the Materials Project"}], "energy_above_that_mixture_meV_per_atom": -10}, "notes_on_the_results": {"notes": ["Through its 4 C, Lu1 shares a face with 1 Lu, and edges with 4 Lu. That count leaves out Ni.", "The relaxed crystal is itself among the listed phases, one from the Materials Project, and the Materials Project or the COD lists a sample in its space group.", "No state is clearly lower than this one, of those found from 37 collinear starts. The list's distances and energies, per magnetic atom, are from rougher runs with fewer k-points, on the structure relaxed from parallel spins. With the two compared states relaxed and with the full k-points, the lowest of them lies 0.8 meV per magnetic atom below this state, which is too little to count. The atoms that count as magnetic here are 54% of the Ni."]}, "run_times": {"relaxation_and_ground_state": ["The learned potential PET-OMat, first guess at the structure, which DFT may not use (21 atoms): 7 s on 4 vCPUs (Intel Xeon).", "r²SCAN single point, 5 runs (21 atoms): from 30 s (168 k-points, light settings) to 52 s (40 k-points, spin-polarised) on 4 vCPUs (AMD EPYC), summing to 2.9 min.", "r²SCAN single point, 39 runs: from 18 s (21 atoms, 135 k-points, spin-polarised, light settings) to 1.7 min (42 atoms, 162 k-points, spin-polarised) on 16 vCPUs, summing to 28 min.", "r²SCAN relaxation (21 atoms, 160 k-points, 5 steps): 25 s on 16 vCPUs (AMD EPYC).", "r²SCAN single point with band energies (21 atoms, 192 k-points, bands at 139 k-points): 27 s on 16 vCPUs (AMD EPYC).", "Together these used 7.9 vCPU-hours."]}}